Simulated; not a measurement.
{"formula": "Ac2MnInO6", "space_group": "C2/m", "property": "orbital make-up of the electronic states", "method": {"name": "r²SCAN+U (U = 1.7 eV on Mn), with Löwdin's projections of the states", "program": "our DFT code", "known_error": "In our tests on eleven compounds of Cr to Ni, VASP's U, which acts on other orbitals than our DFT code's, gave the d states 1 to 9 points more of the valence edge, in one made the lowest empty state another band's, and moved the d states' centre up by up to 0.4 eV and the anion's p down by up to 0.6 in the five where those were compared, while another choice of orbitals often changes a share by 10 to 60% of itself."}, "notes": ["Our DFT code projects the states on free atoms' orbitals, made orthogonal by Löwdin's method, and our own script averages over energy, so counts and shares are approximate.", "A shell's centre is the mean energy of the middle 80% of its filled states, over all its element's atoms, and its marks are the means around their 10% and 90% points. Its count includes its share of the bonds, so a formally empty shell has one too.", "What a shell has below the lowest energy that is counted, as in the 2s bands of N, O and F, is left out, so its count can be short.", "Energies are from the valence-band top, and states are counted down to −12 eV, or −17 for In 5s. A shell may have gaps between its marks, so its centre is a mean and needn't be a level. Weight in a distant band can pull a mark far out, and the centre too.", "The U lowers the filled states of the shell that it acts on and raises the empty ones, so these figures depend on its size.", "The shares of the highest filled and the lowest empty state are means over any states that are degenerate with them. Those within 0.3 eV can differ, since a flatter band nearby can outweigh that state.", "The rest of the states lies in shells that aren't named, such as most elements' outer s, or in no orbital, as between the atoms. Most metals' empty p shells aren't projected on, so their neighbours' counts and shares take in part of that weight.", "The d shell of Ac is wide enough to take in part of the neighbours' states, so its weight in the filled states can be too high.", "The f shell of Ac is empty in the free atom, so its count is mixed in from other states, and its weight in the filled states depends much on the projection.", "These states are calculated without spin–orbit coupling, which would split In 5p.", "The remaining notes are on the crystal's structure and ground state.", "In our tests on oxides, the gap in r²SCAN with a U missed measured ones by 0.5 eV on average, and was about as often too wide as too narrow.", "r²SCAN+U can choose the wrong magnetic order, or give one to a crystal that really has none."], "caution": "The crystal's structure or ground state is in some doubt; see the notes after the results.", "values": {"filled_shells": {"Mn 3d": {"electrons_per_atom": 4.9, "centre_eV": -4.06, "lower_mark_eV": -5.8, "upper_mark_eV": -1.4}, "In 5s": {"electrons_per_atom": 0.5, "centre_eV": -6.47, "lower_mark_eV": -7.2, "upper_mark_eV": -3.1}, "In 5p": {"electrons_per_atom": 0.6, "centre_eV": -4.59, "lower_mark_eV": -5.8, "upper_mark_eV": -2.6}, "Ac 6d": {"electrons_per_atom": 1.1, "centre_eV": -3.74, "lower_mark_eV": -5.7, "upper_mark_eV": -2.2}, "Ac 5f": {"electrons_per_atom": 0.4, "centre_eV": -3.45, "lower_mark_eV": -6.1, "upper_mark_eV": -2.1}, "O 2p": {"electrons_per_atom": 4.9, "centre_eV": -3.29, "lower_mark_eV": -5.5, "upper_mark_eV": -1.9}}, "shares_within_0.3_eV_of_the_valence_band_top_percent": {"O 2p": 57, "Mn 3d": 35, "Ac 6d": 2, "In 5p": 1, "the rest": 5}, "shares_within_0.3_eV_of_the_conduction_band_bottom_percent": {"Mn 3d": 51, "O 2p": 33, "In 5s": 3, "In 5p": 2, "Ac 6d": 1, "Ac 5f": 1, "the rest": 8}, "shares_of_the_highest_filled_state_percent": {"O 2p": 60, "Mn 3d": 33, "Ac 6d": 2, "the rest": 5}, "shares_of_the_lowest_empty_state_percent": {"Mn 3d": 48, "O 2p": 33, "In 5s": 7, "Ac 5f": 2, "the rest": 9}, "other_spins_edge_below_the_valence_band_top_eV": 1.53, "other_spins_edge_above_the_conduction_band_bottom_eV": 1.73, "top_and_bottom_have_opposite_spins": false}, "structure": {"cell": {"a": 10.086, "b": 5.643, "c": 5.76, "beta": 122.67}, "sites": [["Mn", "2a", 0, 0, 0], ["In", "2d", 0, 0.5, 0.5], ["Ac", "4i", 0.2546, 0, 0.765], ["O", "4i", 0.256, 0, 0.3387], ["O", "8j", 0.0476, 0.2398, 0.8142]], "relaxed_in": "r²SCAN+U (U = 1.7 eV on Mn)", "starting_structure": "a calculated one from the Alexandria database"}, "ground_state": {"method": "r²SCAN+U", "program": "our DFT code", "energy_above_hull_meV_per_atom": 37, "magnetic_order": "ferromagnetic"}, "notes_on_the_results": {"notes": ["The remaining notes are on the crystal's structure and ground state.", "The gap depends on the magnetic order: on the k-points of the final runs in r²SCAN+U, an order with opposed spins at +1.4 meV per Mn has a gap about 0.4 eV wider than the given order's.", "The electrons with a U may settle in several states, and this is the lowest that a search found in this cell."]}, "run_times": {"this_property": ["Our DFT code, r²SCAN+U single point with density of states (10 atoms, 180 k-points, 2,028-point k-mesh for the density of states, spin-polarised): 1.8 min on 16 vCPUs (Intel Xeon)."]}}